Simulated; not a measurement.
{"formula": "Sr2BiIrO6", "space_group": "P2_1/c", "property": "electric field gradients and quadrupole couplings", "method": {"name": "r²SCAN", "program": "dft", "known_error": "These runs use the DFT code's usual PAW data, as the ground state did."}, "notes": ["Spin–orbit coupling is left out, which can move the gradients at and beside Bi and Ir. In our tests it moved some heavy elements' by next to nothing, and Bi's in Bi₂Se₃ by over half.", "The gradients are those of the magnetic state, whose order, uneven filling of the orbitals or slight distortion can give a site a gradient or an asymmetry that the structure's symmetry forbids. Where it makes a site's atoms differ, the largest is given. An NQR line leaves out the hyperfine field of that order, which would split it.", "The gradient at Ir depends on how its open d shell is filled, which spin–orbit coupling, left out here, can change. In our tests on four salts of Fe with nearly degenerate d orbitals, the splittings were mostly 1.6 to 3 times too large.", "The remaining notes are on the crystal's structure and ground state.", "Without a U, r²SCAN can turn an insulating oxide or halide with moments into a metal.", "The magnetic orders were compared without spin–orbit coupling, which is strong on Ir, and can change which is lowest.", "r²SCAN can give a metal moments that are too large, or that the real one lacks, and can choose the wrong order."], "caution": "Some of these results are doubtful; see the notes after them.", "structure": {"cell": {"a": 5.813, "b": 5.984, "c": 10.007, "beta": 124.82}, "sites": [["Sr", "4e", 0.2664, 0.049, 0.7507], ["Bi", "2a", 0, 0, 0], ["Ir", "2d", 0.5, 0, 0.5], ["O", "4e", 0.1802, 0.0317, 0.2744], ["O", "4e", 0.2718, 0.6913, 0.0459], ["O", "4e", 0.3683, 0.2262, 0.0547]], "relaxed_in": "r²SCAN", "starting_structure": "a calculated one from the Alexandria database"}, "values": {"sites": {"Sr": {"Vzz_1e21_V_per_m2": -4.11, "asymmetry": 0.24, "isotope": "87Sr", "quadrupole_coupling_size_MHz": 30.3, "highest_NQR_line_MHz": 5.02}, "Bi": {"Vzz_1e21_V_per_m2": 6.53, "asymmetry": 0.58, "Vzz_axis": "at 71° to its shortest bond (to O)", "isotope": "209Bi", "quadrupole_coupling_size_MHz": 66.7, "highest_NQR_line_MHz": 10.8}, "Ir": {"Vzz_1e21_V_per_m2": 19.4, "asymmetry": 0.46, "isotope": "191Ir", "quadrupole_coupling_size_MHz": 382, "highest_NQR_line_MHz": 198}, "O1": {"Vzz_1e21_V_per_m2": 8.31, "asymmetry": 0.14, "isotope": "17O", "quadrupole_coupling_size_MHz": 5.14, "highest_NQR_line_MHz": 1.54}, "O2": {"Vzz_1e21_V_per_m2": 9.78, "asymmetry": 0.32, "isotope": "17O", "quadrupole_coupling_size_MHz": 6.06, "highest_NQR_line_MHz": 1.78}, "O3": {"Vzz_1e21_V_per_m2": 10.0, "asymmetry": 0.27, "isotope": "17O", "quadrupole_coupling_size_MHz": 6.22, "highest_NQR_line_MHz": 1.84}}}, "ground_state": {"method": "r²SCAN", "program": "dft", "energy_above_hull_meV_per_atom": 42, "magnetic_order": "antiferromagnetic"}, "notes_on_the_results": {"notes": ["The gradients are for atoms at rest. Vzz is the tensor's principal value of largest size. A coupling is the size of eQVzz/h, for the isotope's tabulated quadrupole moment Q (Stone, IAEA, INDC(NDS)-0833, 2021, and for Bi arXiv:2503.19488). A site's number counts its element's sites in the structure's order.", "By Löwdin's projections in the DFT code, Bi's p orbital along the axis of Vzz holds 0.52 electrons, and the two across it 0.54 each on average. These counts move charge from anions to cations, so they compare only between sites with like neighbours, and to about 0.03 electron. In our tests an imbalance of under 0.2 electron followed the gradient poorly.", "The gradient at Ir is less sure than the known error says.", "At Sr, Ir, O1, O2 and O3, a coarser mesh of k-points may change the gradient by up to a quarter, or by 0.04 × 10²¹ V/m² where it is small."]}, "run_times": {"this_property": ["r²SCAN single point with electric field gradients (20 atoms, 672 k-points, spin-polarised): 5.3 min on 16 vCPUs (Intel Xeon).", "r²SCAN single point with electric field gradients on a coarser k-mesh as a check (20 atoms, 300 k-points, spin-polarised): 89 s on 16 vCPUs (Intel Xeon).", "r²SCAN single point (20 atoms, 300 k-points, spin-polarised): 2.0 min on 16 vCPUs (AMD EPYC).", "Together these used 2.3 vCPU-hours."]}}